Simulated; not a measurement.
{"formula": "KAlBr6", "space_group": "P1", "property": "spin–orbit splittings at the band edges", "method": {"name": "r²SCAN with spin–orbit coupling", "program": "dft", "known_error": "In our tests on 11 semiconductors with no atom heavier than tellurium, r²SCAN's split-off energies were typically 5% under the measured ones (in Carrier and Wei, arXiv:cond-mat/0403409), while its gaps are usually too narrow, and its spin splittings have had only one test against measurement (Sakano et al., arXiv:1205.3005)."}, "notes": ["The bands, and so the gap, were made self-consistent with spin–orbit coupling, with no atom moved.", "Coordinates of k are in the reciprocal axes of the conventional cell.", "The remaining notes are on the crystal's structure and ground state.", "The gap of a halide in r²SCAN+rVV10 is typically 25 to 35% too narrow, by our tests."], "caution": "The crystal's structure or ground state is in some doubt; see the notes after the results.", "values": {"r²SCAN_gap_without_the_coupling_eV": 2.47, "r²SCAN_gap_with_the_coupling_eV": 2.38, "valence_top_at": "near k = (−0.38, 0.46, 0.12)", "conduction_bottom_at": "near k = (0.17, −0.08, 0.21)", "valence_split_off_energy_eV": 0.23, "valence_spin_splitting_meV": 76, "valence_spin_splitting_coefficient_α_eV_Å": 0.31, "conduction_spin_splitting_meV": 4}, "structure": {"cell": {"a": 5.712, "b": 6.864, "c": 7.698, "alpha": 82.97, "beta": 105.21, "gamma": 112.84}, "sites": [["K", "1a", 0, 0, 0], ["Al", "1a", 0.1418, 0.9345, 0.5339], ["Br", "1a", 0.2703, 0.7763, 0.3514], ["Br", "1a", 0.2184, 0.5408, 0.9131], ["Br", "1a", 0.4754, 0.1104, 0.7721], ["Br", "1a", 0.5795, 0.4945, 0.1288], ["Br", "1a", 0.9658, 1.1703, 0.3745], ["Br", "1a", 0.8246, 0.6666, 0.6621]], "relaxed_in": "r²SCAN+rVV10", "starting_structure": "a calculated one from the Open Quantum Materials Database"}, "ground_state": {"method": "r²SCAN+rVV10", "program": "dft", "energy_above_hull_meV_per_atom": 31, "magnetic_order": "none"}, "notes_on_the_results": {"notes": ["Without the coupling, the valence edge at the zone-boundary point k = (0.5, −0.5, 0) has three levels within 159 meV. With it, the second pair of levels there lies 120 meV lower than the first, and the third 318 meV lower. That fits one threefold level which the crystal field has split, with a split-off energy of 232 meV, though the levels' orbitals weren't examined.", "Without the coupling, the conduction edge isn't a threefold level that lies clear of the other bands, so it gets no split-off energy.", "Spins at the valence edge: the band's two branches lie 76 meV apart. The edge lies 0.199 Å⁻¹ from the zone-boundary point k = (0.5, −0.5, 0), where time reversal makes them meet, and 29 meV higher than the band there. Near that point they part by 2αk, with a linear coefficient α of 0.31 eV Å along [3 1 0], 0.10 roughly along [1 −2 3], and next to nothing at right angles to both. The edge's offset is partly in a direction with less splitting, and parts the levels only as 0.138 Å⁻¹ would at the largest α. The spins keep mostly to one axis, roughly along [3 −2 3]. Their component along it makes up 96% of their squared length, with each direction of k weighted by its splitting squared. But the spin–orbit field that splits the branches keeps less to one axis than the spins do, since they follow it more fully along some axes than along others. The field's share, which is the largest α² over the sum of α² along α's three principal axes, is 91%, and counts as the overall share. Rashba's pattern makes up 53% of the spins' squared length, with the same weights.", "Spins at the conduction edge: the band's two branches lie 3.9 meV apart. The edge is a valley away from the k-points at which time reversal makes them meet, so it has no linear coefficient.", "The remaining notes are on the crystal's structure and ground state.", "The crystal's relaxation moved far from the starting structure."]}, "run_times": {"this_property": ["r²SCAN single point (8 atoms, 48 k-points): 13 s on 4 vCPUs (Intel Xeon).", "r²SCAN single point (8 atoms, 168 k-points): 10 s on 16 vCPUs (Intel Xeon).", "r²SCAN single point with band energies (8 atoms, 48 k-points, bands at 155 k-points): 12 s on 16 vCPUs (Intel Xeon).", "r²SCAN single point with band energies, 2 runs (8 atoms, 48 k-points): 16 s (bands at 15 k-points) and 23 s (bands at 55 k-points) on 4 vCPUs (Intel Xeon).", "r²SCAN+SOC single point with band energies (8 atoms, 48 k-points, with a search for the band edges over many further k-points): 30 s on 16 vCPUs (Intel Xeon).", "Together these used 17 vCPU-minutes."]}}